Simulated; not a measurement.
{"formula": "MgMn2AsO4", "space_group": "C2/c", "property": "orbital make-up of the electronic states", "method": {"name": "r²SCAN+U (U = 1.7 eV on Mn), with Löwdin's projections of the states", "program": "our DFT code", "known_error": "In our tests on eleven compounds of Cr to Ni, VASP's U, which acts on other orbitals than our DFT code's, gave the d states 1 to 9 points more of the valence edge, in one made the lowest empty state another band's, and moved the d states' centre up by up to 0.4 eV and the anion's p down by up to 0.6 in the five where those were compared, while another choice of orbitals often changes a share by 10 to 60% of itself."}, "notes": ["Our DFT code projects the states on free atoms' orbitals, made orthogonal by Löwdin's method, and our own script averages over energy, so counts and shares are approximate.", "A shell's centre is the mean energy of the middle 80% of its filled states, over all its element's atoms, and its marks are the means around their 10% and 90% points. Its count includes its share of the bonds, so a formally empty shell has one too.", "What a shell has below the lowest energy that is counted, as in the 2s bands of N, O and F, is left out, so its count can be short.", "Energies are from the Fermi level, and states are counted down to −12 eV, or −17 for As 4s. A shell may have gaps between its marks, so its centre is a mean and needn't be a level. Weight in a distant band can pull a mark far out, and the centre too.", "The U lowers the filled states of the shell that it acts on and raises the empty ones, so these figures depend on its size.", "Densities of states are of both spins, and are converged to about 5%, except beside narrow peaks and in dips. Those at the Fermi level are averaged over about 0.1 eV, so beside a steep edge they take in its tail.", "The rest of the states lies in shells that aren't named, such as most elements' outer s, or in no orbital, as between the atoms. Most metals' empty p shells aren't projected on, so their neighbours' counts and shares take in part of that weight.", "The remaining notes are on the crystal's structure and ground state.", "r²SCAN+U can choose the wrong magnetic order, or give one to a crystal that really has none."], "caution": "The crystal's structure or ground state is in some doubt; see the notes after the results.", "values": {"filled_shells": {"Mn 3d": {"electrons_per_atom": 5.2, "centre_eV": -4.32, "lower_mark_eV": -6.6, "upper_mark_eV": -1.9}, "As 4s": {"electrons_per_atom": 1.8, "centre_eV": -9.74, "lower_mark_eV": -12.1, "upper_mark_eV": -2.1}, "As 4p": {"electrons_per_atom": 2.2, "centre_eV": -4.88, "lower_mark_eV": -7.6, "upper_mark_eV": -0.8}, "O 2p": {"electrons_per_atom": 5.2, "centre_eV": -5.14, "lower_mark_eV": -7.4, "upper_mark_eV": -2.5}}, "states_at_the_fermi_level_per_eV_per_atom": 0.017, "mean_states_per_eV_per_atom_in_ranges_from_the_fermi_level": {"−1.5 to 0 eV": 0.17, "−0.3 to 0 eV": 0.029, "0 to 0.3 eV": 0.034, "0 to 1.5 eV": 0.085}, "shares_at_the_fermi_level_percent": {"As 4p": 52, "O 2p": 28, "Mn 3d": 10, "As 4s": 7, "the rest": 2}, "states_at_the_fermi_level_per_eV_per_atom_of_its_element": {"Mn 3d": 0.007, "As 4s": 0.009, "As 4p": 0.07, "O 2p": 0.01}}, "structure": {"cell": {"a": 8.346, "b": 8.669, "c": 6.262, "beta": 125.02}, "sites": [["Mg", "4c", 0.25, 0.25, 0], ["Mn", "4a", 0, 0, 0], ["Mn", "4d", 0.25, 0.25, 0.5], ["As", "4b", 0, 0.5, 0], ["O", "8f", 0.001, 0.2536, -0.0042], ["O", "8f", 0.2098, 0.0096, 0.9025]], "relaxed_in": "r²SCAN+U (U = 1.7 eV on Mn)", "starting_structure": "a calculated one from the Alexandria database"}, "ground_state": {"method": "r²SCAN+U", "program": "our DFT code", "energy_above_hull_meV_per_atom": 378, "magnetic_order": "antiferromagnetic"}, "notes_on_the_results": {"notes": ["Within 1.5 eV of the Fermi level the density of states, per eV and atom and averaged over about 0.1 eV, is highest (0.33) at −0.55 eV. It stays above half of that from −0.88 to −0.38 eV. Within 1.5 eV of the Fermi level it is lowest (0.011) at −0.05 eV.", "The remaining notes are on the crystal's structure and ground state.", "The electrons with a U may settle in several states, and this is the lowest that a search found in this cell.", "The crystal comes out as a metal with its U, which suits insulators: a U favours moments, and an order of charges or orbitals that would open a gap can be missed."]}, "run_times": {"this_property": ["Our DFT code, r²SCAN+U single point with density of states (16 atoms, 6×6×6 k-mesh, 1,872-point k-mesh for the density of states, spin-polarised): 3.2 min on 16 vCPUs (AMD EPYC)."]}}